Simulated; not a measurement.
{"subject": "Diffusion of one Zr adatom on monolayer MoTe₂", "series": ["Adatoms on monolayer MoTe₂, in which the adatom changes", "Zr adatoms on free-standing monolayers, in which the monolayer changes"], "substrate": "The cell has Mo₁₆Te₃₂ and one adatom, in 14.16 × 14.16 Å at 60°, and is 19.1 Å high. The sheet is free-standing, with no atom held, and its unstrained r²SCAN+rVV10 lattice constant is 3.540 Å. The clean slab was relaxed in each semilocal method, also from one random shake, which found nothing lower by over 0.02 eV.", "method": {"r²SCAN+rVV10": "Plane-wave PAW in the DFT code, with a cutoff of 450 eV (the middle of a smooth one), 2 × 2 k-points centred on Γ, Gaussian smearing of 0.01 eV extrapolated to zero, and a dipole correction. Spin is collinear, with a free moment. Each site and saddle is converged to 0.03 eV/Å on DFT's own forces, and each saddle's DFT curvature along its path is negative or nearly zero, unless a doubt says otherwise. Forces had an SCF tolerance of 1e-6 eV an atom, which is looser than the default. Each energy had the default, and the program's search for lower electronic states.", "rev-vdW-DF2": "Converged in the same way at its own lattice constant (-0.0%), with a cutoff of 420 eV. Its points began at r²SCAN+rVV10's, and it had no search of its own for other sites or paths.", "PBEsol": "Converged in the same way at its own lattice constant (-1.4%), with a cutoff of 420 eV. Its points began at r²SCAN+rVV10's, and it had no search of its own for other sites or paths.", "HSE06+D3(BJ)": "Single points on r²SCAN+rVV10's structures, at 420 eV, with the search for lower electronic states. D3 has its published weights, under which its coefficients can jump along a path, so the barriers are HSE06's without it. Only each route's highest saddle was repeated.", "search": "The learned potential PET-MAD-S v1.6.0, corrected to this case's 24 r²SCAN+rVV10 points, proposed the structures. From 8 unlike places it found 3 sites and traced 3 paths between sites. Exchange with the surface's atoms isn't covered. Every energy here is DFT's, but which sites a saddle joins, and the stability of each point in other directions, rest on that corrected potential.", "left_out": "The energies have no zero-point or thermal part, and no spin–orbit coupling. The cell is neutral, and the surface has no defects but those named."}, "known_errors": ["Against 87 measured barriers on flat faces, mostly of metals, r²SCAN+rVV10's median error is 26% (0.08 eV), more often too high than too low, which misses our mark of 20%. Between cases that share an adatom or a substrate and differ by over 0.1 eV, it has the right order in 169 of 186 pairs, with a mean error of 47% of the mean difference. The measurements have errors too, and those of different laboratories sometimes differ severalfold. Only 9 of them aren't on metals (Ge(001), Si(001), TiO2(110), graphene), and there the median error is 31% (0.09 eV), or 26% in PBEsol.", "Against 26 measured adsorption energies of metal atoms, nearly all on metals, r²SCAN+rVV10's median error is 26% (0.53 eV; always guessing the measured median gives 15%), and it binds too strongly in 21. That misses our mark of 10%.", "A harder search from other starts, begun on another potential, was made for 10 random cases of this sort. It changed 1 of 8 barriers by over 0.03 eV (+0.03 eV), and 1 more had a value in only one of the searches. Rearranged structures are only met by chance, and it met one over 0.1 eV below the usual search's lowest in none of those cases. In one its lowest site was 0.4 eV (15%) higher.", "In 5 random cases on sheets, a wider cell changed barriers by a mean of 0.01 eV (2% of their mean size) and at most 0.02 eV, and adsorption energies by a mean of 0.03 eV (1% of their mean size) and at most 0.08 eV. In 1 case the larger cell gave no barrier."], "meanings": "An adsorption energy is from the clean slab and the free atom, and is negative where the atom binds. A barrier for hopping is the highest saddle on the lowest route that was found from the adatom's lowest site to a copy of it, less that site's energy. A structure counts as rearranged, and not as a site, if an atom of the slab has left its place, or if the adatom lies over 2 Å below where it would touch the slab from above (by covalent radii).", "energies_eV": {"barrier for hopping, in the easiest direction": {"r²SCAN+rVV10": 0.435, "HSE06": 0.51}, "adsorption energy": {"r²SCAN+rVV10": -2.239, "HSE06+D3(BJ)": -2.686}}, "agreement_between_methods": ["The barrier for hopping spans 0.098 eV among these 4 methods, or 20% of their mean size.", "The adsorption energy spans 0.542 eV among these 4 methods, or 21% of their mean size.", "They agree on the sign of each energy that more than one of them gives."], "rates_per_second": {"about": "At 25, 100, 250 and 400 °C, for crossing one copy of that saddle from the site that its barrier counts from, by transition-state theory with no tunnelling or recrossing. Every method takes r²SCAN+rVV10's prefactors, which treat the adatom alone, on a held slab, as a quantum harmonic oscillator. The prefactors haven't been checked against measurements, and an error of 0.1 eV in a barrier changes a rate 49-fold at 25 °C and 5.6-fold at 400 °C.", "hopping, in the easiest direction": {"prefactor": "6.3e12, 6.2e12, 6.2e12, 6.2e12 (from vibrations of 3.1, 3.6 and 4.2 THz at the site, and 2.2 and 3.5 THz across the saddle)", "r²SCAN+rVV10": "2.8e5, 8.3e6, 4.0e8, 3.4e9", "rev-vdW-DF2": "7.2e4, 2.8e6, 1.8e8, 1.9e9", "PBEsol": "6.2e3, 3.9e5, 4.5e7, 6.3e8", "HSE06": "1.5e4, 8.1e5, 7.6e7, 9.4e8", "fastest_over_slowest": "45, 21, 8.8, 5.4"}}, "routes_in_r²SCAN+rVV10": {"barrier for hopping, in the easiest direction": "Routes of this height span the whole plane. On the corrected potential one of them has 2 moves, of 2.1 and 2.1 Å, and advances by (-1.8, -3.1) Å."}, "sites_and_saddles_in_r²SCAN+rVV10": {"lowest site": {"place": "the site above Mo", "nearest_neighbours_A": "2 Te at 2.78, 1 Te at 2.81, 1 Mo at 3.50", "height_over_the_clean_slab's_outermost_atom_A": 1.79, "most_displaced_atom_of_the_slab": "Te, by 0.16 Å", "adatom's_Bader_charge_e": 0.92, "adatom's_Hirshfeld_moment_muB": 2.06, "cell's_moment_muB": 4.0, "highest_filled_and_lowest_empty_level_at_the_sampled_k_points_from_the_vacuum_eV": {"r²SCAN+rVV10": [-3.68, -3.42], "HSE06+D3(BJ)": [-3.64, -3.09]}, "atoms_around_the_adatom_A": "Zr 0.00 0.00 0.00; Te 1.90 1.05 -1.73; Te -1.91 1.04 -1.74; Te -0.01 -2.14 -1.82; Mo 0.00 0.02 -3.50; Te 0.00 4.07 -1.77"}, "saddle of the hop": {"energy_over_the_lowest_site_eV": 0.435, "place": "0.9 Å from a hexagon's centre", "nearest_neighbours_A": "2 Te at 2.87", "height_over_the_clean_slab's_outermost_atom_A": 2.2, "most_displaced_atom_of_the_slab": "Mo, by 0.08 Å", "adatom's_Bader_charge_e": 0.65, "adatom's_Hirshfeld_moment_muB": 2.69, "cell's_moment_muB": 4.0, "highest_filled_and_lowest_empty_level_at_the_sampled_k_points_from_the_vacuum_eV": {"r²SCAN+rVV10": [-3.88, -3.46], "HSE06+D3(BJ)": [-3.9, -3.21]}, "adatom's_rough_share_of_the_motion_along_the_path": 0.95, "atoms_around_the_adatom_A": "Zr 0.00 0.00 0.00; Te -0.96 -1.47 -2.27; Te 0.80 1.57 -2.27; Te 2.54 -1.46 -2.16; Te -2.74 1.58 -2.17; Mo -1.03 0.59 -4.05"}, "other site 1": {"energy_over_the_lowest_site_eV": 0.36, "place": "a hexagon's centre", "nearest_neighbours_A": "2 Te at 2.99, 1 Te at 3.00", "height_over_the_clean_slab's_outermost_atom_A": 2.21, "most_displaced_atom_of_the_slab": "Te, by 0.04 Å", "adatom's_Bader_charge_e": 0.64, "adatom's_Hirshfeld_moment_muB": 2.68, "cell's_moment_muB": 4.0, "highest_filled_and_lowest_empty_level_at_the_sampled_k_points_from_the_vacuum_eV": {"r²SCAN+rVV10": [-3.79, -3.46]}, "atoms_around_the_adatom_A": "Zr 0.00 0.00 0.00; Te 0.00 2.00 -2.22; Te -1.73 -1.01 -2.22; Te 1.74 -1.01 -2.22; Mo -1.79 1.02 -4.02; Mo 1.80 1.02 -4.02; Mo 0.00 -2.08 -4.02"}}, "clean_surface": {"band_edges_on_a_Γ_centred_3x3_mesh_from_the_vacuum_eV": {"r²SCAN+rVV10": [-5.07, -3.9], "HSE06+D3(BJ)": [-5.21, -3.7]}, "the_same_at_the_k_points_of_the_adatom's_runs,_which_can_miss_the_edges": {"r²SCAN+rVV10": [-5.17, -3.78], "HSE06+D3(BJ)": [-5.31, -3.57]}}, "free_atom": {"moment_muB": {"r²SCAN+rVV10": 4.0, "rev-vdW-DF2": 2.0, "PBEsol": 4.0, "HSE06+D3(BJ)": 4.0}, "note": "Each is that method's lowest state, while the real atom has 2 unpaired electrons (by ASE's table)."}, "run_times": ["r²SCAN+rVV10 scan of a sheet's lattice constant in the DFT code (3 atoms): 17 s on 8 vCPUs (AMD EPYC).", "r²SCAN+rVV10 relaxation of a clean slab (48 atoms): 219 s on 16 vCPUs (AMD EPYC).", "search for sites and paths on the learned potential PET-MAD-S v1.6.0 (49 atoms): 83 s on 8 vCPUs (Intel Xeon).", "r²SCAN+rVV10 single points that steer the search in the DFT code, 6 runs (49 atoms): 13 to 31 s each on one H100.", "search for sites and paths on the learned potential PET-MAD-S v1.6.0, corrected to the DFT points so far, 3 runs (49 atoms): 85 to 183 s each on 8 vCPUs (AMD EPYC).", "r²SCAN+rVV10 points that settle a minimum, and its search for lower states, in the DFT code, 2 runs (49 atoms): 45 to 61 s each on one H100.", "r²SCAN+rVV10 points that settle a saddle, and its search for lower states, in the DFT code (49 atoms): 52 s on one H100.", "r²SCAN+rVV10 single point of a clean slab, with the search for lower states, in the DFT code (48 atoms): 441 s on 16 vCPUs (Intel Xeon).", "r²SCAN+rVV10 states of a free atom in the DFT code (1 atoms): 291 s on 8 vCPUs (AMD EPYC).", "r²SCAN+rVV10 single point of a clean slab, for its band edges, in the DFT code (48 atoms): 10 s on 32 vCPUs (Intel Xeon).", "r²SCAN+rVV10 single points for the adatom's vibrations in the DFT code, 2 runs (49 atoms): 23 to 25 s each on one H100.", "rev-vdW-DF2 scan of a sheet's lattice constant in the DFT code (3 atoms): 22 s on 8 vCPUs (AMD EPYC).", "rev-vdW-DF2 relaxation of a clean slab, 2 runs (48 atoms): 20 to 241 s each on 16 vCPUs (Intel Xeon 6975P-C, Intel Xeon Platinum 8488C).", "rev-vdW-DF2 single point of a clean slab, with the search for lower states, in the DFT code (48 atoms): 79 s on 16 vCPUs (AMD EPYC).", "rev-vdW-DF2 states of a free atom in the DFT code (1 atoms): 60 s on 8 vCPUs (AMD EPYC).", "rev-vdW-DF2 points that settle a minimum, and its search for lower states, in the DFT code (49 atoms): 51 s on one H100.", "rev-vdW-DF2 points that settle a saddle, and its search for lower states, in the DFT code (49 atoms): 31 s on one H100.", "PBEsol scan of a sheet's lattice constant in the DFT code (3 atoms): 17 s on 8 vCPUs (AMD EPYC).", "PBEsol relaxation of a clean slab, 2 runs (48 atoms): 15 to 191 s each on 16 vCPUs (AMD EPYC, Intel Xeon).", "PBEsol single point of a clean slab, with the search for lower states, in the DFT code (48 atoms): 82 s on 16 vCPUs (Intel Xeon).", "PBEsol states of a free atom in the DFT code (1 atoms): 100 s on 8 vCPUs (AMD EPYC).", "PBEsol points that settle a minimum, and its search for lower states, in the DFT code (49 atoms): 33 s on one H100.", "PBEsol points that settle a saddle, and its search for lower states, in the DFT code (49 atoms): 43 s on one H100.", "HSE06+D3(BJ) single point of a clean slab, with the search for lower states, in the DFT code (48 atoms): 46 s on one H100.", "HSE06+D3(BJ) states of a free atom in the DFT code (1 atoms): 517 s on 8 vCPUs (AMD EPYC).", "HSE06+D3(BJ) single point of a clean slab, for its band edges, in the DFT code (48 atoms): 9 s on one H100.", "HSE06+D3(BJ) single points, with the search for lower states, in the DFT code (49 atoms): 263 s on one H100."]}